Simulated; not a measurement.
{"material": "VSi₂ on InAlP₂(110)", "family": "semiconductors under one contact", "design": {"semiconductor": "InAlP2", "face": "(110)", "contact": "VSi2"}, "name": "VSi₂ on InAlP₂(110)", "semiconductor": "InAlP2", "semiconductor_face": "(110)", "contact": "VSi2", "contact_structure": "CrSi₂ type", "contact_space_group": "P6_222", "spin": "none, so any magnetic order is left out", "terminating_element": null, "segregated_element": null, "method": "Periodic cells of alternating semiconductor and contact, each with two interfaces and its own orientation of the contact, which takes the strain. The learned potential PET-MAD chose each cell's endings and arrangement. Our DFT code then relaxed all but the semiconductor's middle in r²SCAN (PAW, 480 eV). A barrier joins r²SCAN's Fermi level to the bulk's HSE06 band edges through the electrostatic potential in that middle, with spin–orbit coupling in the valence edge. It and the interface energy are means of the cell's two interfaces. The interface energy is against the bulk semiconductor and the strained contact, whose strain energy is the learned potential's, at the chemical potentials given, which are in the middle of any range that is left free, and against the pure element for any added atoms. That with no reservoir has each cell at the potentials that favour it least, of those that the two crystals allow with the difference between the two mixed elements held as given. A relaxation has settled once its forces are under 0.12 eV/Å and the next step promises under 0.03 eV, or once they are under 0.35 eV/Å and two steps have gained under 0.03 eV.", "check_against_measurements": {"summary": "The calculated electron barriers were compared with 84 published values, for cleanly laid metals and a few silicides on 16 semiconductors, and their difference between two semiconductors under one contact was 0.42 eV off (root mean square), or 0.38 eV without two partly finished cases. Diamond, SiC, GaN and ZnO were then set aside, as their barriers had been 0.6 to 1.2 eV off in separate checks of changing the contact, and on the other eleven it was 0.30 eV off, against 0.58 eV for predicting none, with barriers that were 0.16 eV too low on average, and nearly 0.4 eV on ZnS, ZnTe and CdTe. The difference between two contacts on one III–V crystal was worse than predicting none, and so was that between two nitrides or other such compounds on Si or Ge. On Ge, counting a later comparison, six of the seven contacts that were calculated under 0.35 eV measure 0.49 to 0.60. The ordered alloys, InAs, GaSb, AlSb, AlP, BP, BAs, BeTe, CdSe, the polar faces of CdS, compound contacts on any of these but Si and Ge, hole barriers, interface energies and the effect of changing the face are unchecked.", "properties": {"electron barrier": {"bar": "missed, with an error in a change of 0.42 eV, against a bar of 0.40 and 1.50 for predicting no change, once two partly finished cases are counted", "least_change_taken_as_resolved": "0.45 eV"}}, "failed": {"a barrier's change between two contacts on one III–V crystal": "an error in a change of 0.22 eV, against a bar of 0.40 and 0.17 for predicting no change", "a barrier's change between two nitrides or other such compounds on Si or Ge": "an error in a change of 0.36 eV, against a bar of 0.40 and 0.26 for predicting no change"}}, "notes": ["every interface is clean and at 0 K; the search lets the outer 3 to 4 Å of each crystal mix, which for a reactive metal can take up most or all of the contact, as that may be only 11 Å thick", "the search is short and can miss the lowest arrangement, and the barriers have no image lowering or band bending", "the k-mesh is shifted to leave out the zone's centre, so states at a band's very edge aren't sampled; a negative barrier means that the Fermi level lies in the band, and its size is rough", "VASP supplied the band edges' small steps from the k-mesh to the true extrema, and the spin–orbit shift", "the two mixed elements' chemical potentials differ as the energies of formation of InP and AlP do, or as nearly as the contact allows", "InAlP₂ is an ordered crystal, which stands for the alloy with equal parts"], "electron_barrier_eV": 1.0, "hole_barrier_eV": 1.23, "hse06_band_gap_eV": 2.23, "interface_energy_J_per_m2": 1.72, "interface_energy_with_no_reservoir_J_per_m2": 1.89, "values_are": "means over the cells", "cells_without_a_result": 0, "barrier_standard_error_eV": 0.17, "barrier_standard_error_is": "from these cells' scatter", "chemical_potentials_against_the_elements_eV": {"In": -0.36, "Al": -1.1, "P": -0.36, "V": -0.7, "Si": -0.35}, "cells": [{"contact_face": "(10-10)", "contact_strains_percent": [3.7, 2.5], "area_angstrom2": 91.3, "formula": "Al24In28P53Si58V33", "electron_barrier_eV": 1.17, "hole_barrier_eV": 1.06, "interface_energy_J_per_m2": 1.48, "k_mesh": [4, 2, 1], "largest_force_eV_per_angstrom": 0.03, "relaxation_settled": true, "thickest_mixed_layer_angstrom": 0.2, "contact_atoms": 91, "contact_atoms_over_3.6_angstrom_from_the_semiconductors": 57, "structure_from_the_learned_potential": {"lattice_angstrom": [[8.024, 0.0, 0.0], [0.0, 11.384, 0.0], [-0.002, -0.002, 39.763]], "species": ["Si", "Si", "Si", "Si", "Si", "Si", "V", "V", "V", "Si", "Si", "Si", "Si", "Si", "Si", "Si", "Si", "Si", "V", "V", "V", "V", "V", "V", "P", "Si", "Si", "P", "P", "In", "In", "In", "P", "P", "In", "Al", "Al", "P", "P", "P", "P", "Al", "Al", "In", "In", "In", "P", "In", "P", "P", "P", "Al", "P", "Al", "P", "Al", "P", "Al", "P", "In", "In", "In", "In", "P", "P", "P", "P", "Al", "P", "Al", "P", "Al", "P", "Al", "P", "In", "In", "In", "In", "P", "P", "P", "P", "Al", "P", "Al", "P", "Al", "P", "Al", "P", "In", "In", "In", "In", "P", "P", "P", "P", "Al", "P", "Al", "P", "Al", "P", "Al", "P", "P", "P", "P", "In", "In", "P", "In", "In", "Al", "P", "Al", "P", "P", "P", "Al", "Al", "In", "P", "P", "In", "In", "In", "P", "P", "Si", "Si", "V", "V", "V", "V", "V", "V", "Si", "Si", "Si", "Si", "Si", "Si", "Si", "Si", "Si", "V", "V", "V", "Si", "Si", "Si", "Si", "Si", "Si", "Si", "Si", "Si", "V", "V", "V", "V", "V", "V", "Si", "Si", "Si", "Si", "Si", "Si", "Si", "Si", "Si", "V", "V", "V", "Si", "Si", "Si", "Si", "Si", "Si", "Si", "Si", "Si", "V", "V", "V", "V", "V", "V", "Si", "Si", "Si"], "cartesian_positions_angstrom": [[2.079, 1.428, -16.701], [1.645, 9.61, -16.708], [4.747, 9.018, -16.699], [7.018, 2.017, -16.664], [7.424, 5.216, -16.644], [4.346, 5.78, -16.643], [1.878, 5.51, -16.051], [7.2, 9.318, -16.061], [4.554, 1.706, -16.047], [0.284, 11.545, -15.506], [3.46, 10.861, -15.508], [2.964, 7.822, -15.41], [6.118, 7.046, -15.368], [0.773, 3.234, -15.341], [5.653, 3.962, -15.248], [5.909, 11.187, -14.909], [3.196, 3.499, -14.778], [0.497, 7.605, -14.662], [2.083, 1.203, -14.164], [7.054, 1.907, -14.125], [7.612, 5.283, -14.124], [4.724, 9.101, -14.131], [1.686, 9.816, -14.121], [4.121, 5.8, -14.091], [1.79, 5.758, -13.732], [4.557, 1.37, -13.581], [7.204, 9.524, -13.508], [0.207, 11.516, -12.716], [3.613, 10.764, -12.636], [6.039, 7.186, -12.485], [2.751, 7.91, -12.37], [2.056, 2.928, -11.998], [7.879, 4.266, -11.967], [4.025, 4.596, -11.923], [5.811, 2.869, -11.726], [0.03, 11.568, -10.195], [3.879, 11.355, -10.146], [2.025, 6.984, -10.075], [2.028, 1.407, -9.963], [5.919, 1.175, -9.918], [6.08, 6.963, -9.965], [0.012, 5.635, -10.001], [4.046, 5.724, -9.878], [1.971, 8.545, -8.057], [6.046, 8.617, -8.035], [6.03, 2.829, -7.995], [0.025, 10.168, -8.145], [2.028, 2.877, -7.95], [3.976, 10.083, -8.085], [0.017, 4.38, -7.989], [4.039, 4.375, -7.952], [0.0, 0.0, -6.018], [6.018, 6.986, -6.018], [0.0, 5.692, -6.018], [6.018, 1.294, -6.018], [4.012, 0.0, -6.018], [2.006, 6.986, -6.018], [4.012, 5.692, -6.018], [2.006, 1.294, -6.018], [6.018, 8.538, -4.012], [6.018, 2.846, -4.012], [2.006, 8.538, -4.012], [2.006, 2.846, -4.012], [0.0, 10.09, -4.012], [0.0, 4.398, -4.012], [4.012, 10.09, -4.012], [4.012, 4.398, -4.012], [0.0, 0.0, -2.006], [6.018, 6.986, -2.006], [0.0, 5.692, -2.006], [6.018, 1.294, -2.006], [4.012, 0.0, -2.006], [2.006, 6.986, -2.006], [4.012, 5.692, -2.006], [2.006, 1.294, -2.006], [6.018, 8.538, 0.0], [6.018, 2.846, 0.0], [2.006, 8.538, 0.0], [2.006, 2.846, 0.0], [0.0, 10.09, 0.0], [0.0, 4.398, 0.0], [4.012, 10.09, 0.0], [4.012, 4.398, 0.0], [0.0, 0.0, 2.006], [6.018, 6.986, 2.006], [0.0, 5.692, 2.006], [6.018, 1.294, 2.006], [4.012, 0.0, 2.006], [2.006, 6.986, 2.006], [4.012, 5.692, 2.006], [2.006, 1.294, 2.006], [6.018, 8.538, 4.012], [6.018, 2.846, 4.012], [2.006, 8.538, 4.012], [2.006, 2.846, 4.012], [0.0, 10.09, 4.012], [0.0, 4.398, 4.012], [4.012, 10.09, 4.012], [4.012, 4.398, 4.012], [0.0, 0.0, 6.018], [6.018, 6.986, 6.018], [0.0, 5.692, 6.018], [6.018, 1.294, 6.018], [4.012, 0.0, 6.018], [2.006, 6.986, 6.018], [4.012, 5.692, 6.018], [2.006, 1.294, 6.018], [0.03, 10.044, 7.945], [4.02, 10.057, 7.976], [7.977, 4.404, 8.079], [6.033, 8.557, 7.962], [2.018, 2.926, 8.026], [4.019, 4.484, 8.142], [5.976, 2.862, 8.049], [2.014, 8.495, 8.028], [0.042, 11.352, 9.895], [2.07, 1.24, 9.916], [4.034, 11.302, 9.992], [6.067, 1.259, 10.023], [1.86, 6.885, 9.991], [5.997, 7.14, 10.006], [7.832, 5.671, 10.14], [4.009, 5.877, 10.191], [1.69, 8.505, 11.903], [3.858, 9.989, 11.988], [7.99, 10.332, 12.031], [6.046, 8.653, 12.118], [6.92, 2.102, 12.295], [2.062, 1.663, 12.39], [7.483, 5.029, 12.577], [4.254, 5.67, 12.664], [1.925, 5.456, 13.486], [4.547, 1.816, 13.532], [5.62, 4.036, 14.049], [6.04, 6.775, 14.055], [3.452, 11.039, 14.043], [0.318, 11.595, 14.062], [3.094, 7.57, 14.056], [0.696, 3.398, 14.101], [0.479, 7.448, 14.597], [5.905, 11.222, 14.65], [3.172, 3.596, 14.723], [4.818, 8.988, 15.177], [1.65, 9.618, 15.173], [7.01, 2.025, 15.342], [2.054, 1.451, 15.356], [7.428, 5.215, 15.412], [4.302, 5.758, 15.443], [7.229, 9.308, 15.937], [1.86, 5.516, 15.987], [4.53, 1.727, 16.002], [2.964, 7.789, 16.543], [3.454, 10.82, 16.562], [6.116, 7.062, 16.596], [0.291, 11.544, 16.596], [5.638, 3.942, 16.641], [0.759, 3.282, 16.631], [3.2, 3.616, 17.249], [5.874, 11.199, 17.198], [0.538, 7.411, 17.181], [2.092, 1.41, 17.914], [4.775, 8.983, 17.877], [7.444, 5.199, 17.938], [6.978, 2.031, 17.925], [1.63, 9.616, 17.865], [4.312, 5.818, 17.943], [4.537, 1.713, 18.587], [7.214, 9.301, 18.543], [1.862, 5.518, 18.584], [0.727, 3.332, 19.235], [3.403, 10.908, 19.187], [6.083, 7.12, 19.22], [0.324, 11.491, 19.199], [2.998, 7.694, 19.201], [5.676, 3.9, 19.251], [3.2, 3.614, 19.862], [5.875, 11.199, 19.827], [0.526, 7.409, 19.841], [6.982, 2.06, 20.477], [1.623, 9.648, 20.434], [4.301, 5.86, 20.49], [2.108, 1.366, 20.452], [4.771, 8.958, 20.45], [7.451, 5.172, 20.496], [1.865, 5.514, 21.111], [4.539, 1.722, 21.111], [7.216, 9.297, 21.086], [0.762, 3.305, 21.798], [3.428, 10.883, 21.741], [6.099, 7.102, 21.804], [5.658, 3.92, 21.825], [0.297, 11.515, 21.744], [2.96, 7.719, 21.786], [3.21, 3.61, 22.475], [5.876, 11.205, 22.401], [0.514, 7.413, 22.494]]}, "structure_relaxed_in_r2scan": {"lattice_angstrom": [[8.024, 0.0, 0.0], [0.0, 11.384, 0.0], [-0.018, 0.004, 39.793]], "species": ["Si", "Si", "Si", "Si", "Si", "Si", "V", "V", "V", "Si", "Si", "Si", "Si", "Si", "Si", "Si", "Si", "Si", "V", "V", "V", "V", "V", "V", "P", "Si", "Si", "P", "P", "In", "In", "In", "P", "P", "In", "Al", "Al", "P", "P", "P", "P", "Al", "Al", "In", "In", "In", "P", "In", "P", "P", "P", "Al", "P", "Al", "P", "Al", "P", "Al", "P", "In", "In", "In", "In", "P", "P", "P", "P", "Al", "P", "Al", "P", "Al", "P", "Al", "P", "In", "In", "In", "In", "P", "P", "P", "P", "Al", "P", "Al", "P", "Al", "P", "Al", "P", "In", "In", "In", "In", "P", "P", "P", "P", "Al", "P", "Al", "P", "Al", "P", "Al", "P", "P", "P", "P", "In", "In", "P", "In", "In", "Al", "P", "Al", "P", "P", "P", "Al", "Al", "In", "P", "P", "In", "In", "In", "P", "P", "Si", "Si", "V", "V", "V", "V", "V", "V", "Si", "Si", "Si", "Si", "Si", "Si", "Si", "Si", "Si", "V", "V", "V", "Si", "Si", "Si", "Si", "Si", "Si", "Si", "Si", "Si", "V", "V", "V", "V", "V", "V", "Si", "Si", "Si", "Si", "Si", "Si", "Si", "Si", "Si", "V", "V", "V", "Si", "Si", "Si", "Si", "Si", "Si", "Si", "Si", "Si", "V", "V", "V", "V", "V", "V", "Si", "Si", "Si"], "cartesian_positions_angstrom": [[2.095, 1.421, -16.7], [1.658, 9.635, -16.711], [4.78, 9.009, -16.702], [7.019, 2.033, -16.666], [7.442, 5.221, -16.642], [4.364, 5.797, -16.637], [1.897, 5.506, -16.061], [7.22, 9.326, -16.085], [4.568, 1.731, -16.082], [0.292, 11.543, -15.498], [3.496, 10.865, -15.515], [2.959, 7.854, -15.407], [6.128, 7.06, -15.352], [0.811, 3.216, -15.355], [5.662, 3.974, -15.235], [5.931, 11.194, -14.893], [3.226, 3.504, -14.795], [0.5, 7.637, -14.656], [2.086, 1.19, -14.167], [7.092, 1.938, -14.113], [7.638, 5.284, -14.126], [4.737, 9.087, -14.16], [1.73, 9.842, -14.125], [4.119, 5.842, -14.102], [1.801, 5.799, -13.733], [4.571, 1.423, -13.612], [7.219, 9.509, -13.516], [0.198, 11.497, -12.72], [3.646, 10.806, -12.673], [6.002, 7.204, -12.445], [2.721, 7.984, -12.323], [2.041, 2.886, -11.986], [7.845, 4.244, -11.975], [3.947, 4.621, -11.904], [5.748, 2.894, -11.722], [0.009, 11.542, -10.196], [3.888, 11.365, -10.166], [2.015, 6.98, -10.063], [2.004, 1.374, -9.955], [5.917, 1.188, -9.918], [6.08, 6.946, -9.941], [0.008, 5.614, -9.996], [4.038, 5.731, -9.858], [1.958, 8.548, -8.052], [6.034, 8.612, -8.03], [6.026, 2.827, -7.992], [0.006, 10.164, -8.139], [2.023, 2.866, -7.957], [3.968, 10.082, -8.101], [0.013, 4.363, -7.986], [4.032, 4.363, -7.949], [0.0, 0.0, -6.018], [6.018, 6.986, -6.018], [0.0, 5.692, -6.018], [6.018, 1.294, -6.018], [4.012, 0.0, -6.018], [2.006, 6.986, -6.018], [4.012, 5.692, -6.018], [2.006, 1.294, -6.018], [6.018, 8.538, -4.012], [6.018, 2.846, -4.012], [2.006, 8.538, -4.012], [2.006, 2.846, -4.012], [0.0, 10.09, -4.012], [0.0, 4.398, -4.012], [4.012, 10.09, -4.012], [4.012, 4.398, -4.012], [0.0, 0.0, -2.006], [6.018, 6.986, -2.006], [0.0, 5.692, -2.006], [6.018, 1.294, -2.006], [4.012, 0.0, -2.006], [2.006, 6.986, -2.006], [4.012, 5.692, -2.006], [2.006, 1.294, -2.006], [6.018, 8.538, 0.0], [6.018, 2.846, 0.0], [2.006, 8.538, 0.0], [2.006, 2.846, 0.0], [0.0, 10.09, 0.0], [0.0, 4.398, 0.0], [4.012, 10.09, 0.0], [4.012, 4.398, 0.0], [0.0, 0.0, 2.006], [6.018, 6.986, 2.006], [0.0, 5.692, 2.006], [6.018, 1.294, 2.006], [4.012, 0.0, 2.006], [2.006, 6.986, 2.006], [4.012, 5.692, 2.006], [2.006, 1.294, 2.006], [6.018, 8.538, 4.012], [6.018, 2.846, 4.012], [2.006, 8.538, 4.012], [2.006, 2.846, 4.012], [0.0, 10.09, 4.012], [0.0, 4.398, 4.012], [4.012, 10.09, 4.012], [4.012, 4.398, 4.012], [0.0, 0.0, 6.018], [6.018, 6.986, 6.018], [0.0, 5.692, 6.018], [6.018, 1.294, 6.018], [4.012, 0.0, 6.018], [2.006, 6.986, 6.018], [4.012, 5.692, 6.018], [2.006, 1.294, 6.018], [0.03, 10.038, 7.95], [4.019, 10.048, 7.986], [7.975, 4.382, 8.072], [6.032, 8.555, 7.96], [2.021, 2.912, 8.024], [4.015, 4.469, 8.137], [5.97, 2.846, 8.048], [2.013, 8.494, 8.021], [0.052, 11.345, 9.897], [2.074, 1.231, 9.915], [4.026, 11.277, 10.011], [6.069, 1.238, 10.027], [1.858, 6.881, 9.974], [5.989, 7.119, 9.986], [7.837, 5.664, 10.112], [4.002, 5.864, 10.175], [1.633, 8.458, 11.908], [3.806, 9.939, 12.032], [7.983, 10.342, 12.04], [6.051, 8.635, 12.073], [6.925, 2.236, 12.227], [2.088, 1.73, 12.381], [7.487, 5.008, 12.531], [4.211, 5.622, 12.646], [1.964, 5.458, 13.451], [4.601, 1.804, 13.533], [5.642, 4.064, 14.051], [5.959, 6.788, 14.042], [3.444, 11.054, 14.06], [0.363, 11.596, 14.081], [3.138, 7.607, 14.05], [0.716, 3.426, 14.112], [0.452, 7.46, 14.59], [5.927, 11.247, 14.658], [3.194, 3.591, 14.693], [4.831, 9.02, 15.189], [1.664, 9.61, 15.159], [7.003, 2.042, 15.297], [2.059, 1.491, 15.354], [7.418, 5.248, 15.379], [4.295, 5.731, 15.431], [7.267, 9.362, 15.93], [1.852, 5.545, 15.953], [4.524, 1.728, 16.023], [2.983, 7.8, 16.544], [3.459, 10.84, 16.565], [6.099, 7.09, 16.575], [0.307, 11.583, 16.604], [5.651, 3.944, 16.628], [0.752, 3.314, 16.623], [3.206, 3.635, 17.251], [5.886, 11.226, 17.204], [0.532, 7.424, 17.174], [2.1, 1.439, 17.918], [4.785, 9.007, 17.879], [7.441, 5.221, 17.935], [6.982, 2.049, 17.926], [1.619, 9.625, 17.864], [4.312, 5.83, 17.939], [4.544, 1.725, 18.59], [7.217, 9.322, 18.558], [1.86, 5.537, 18.583], [0.727, 3.348, 19.242], [3.405, 10.92, 19.194], [6.084, 7.136, 19.22], [0.323, 11.511, 19.21], [3.001, 7.711, 19.206], [5.678, 3.914, 19.251], [3.205, 3.634, 19.871], [5.88, 11.217, 19.842], [0.526, 7.423, 19.845], [6.984, 2.069, 20.493], [1.624, 9.658, 20.456], [4.301, 5.871, 20.504], [2.11, 1.386, 20.474], [4.773, 8.976, 20.464], [7.45, 5.189, 20.507], [1.86, 5.536, 21.13], [4.542, 1.737, 21.12], [7.215, 9.313, 21.103], [0.76, 3.325, 21.82], [3.438, 10.899, 21.758], [6.11, 7.107, 21.821], [5.654, 3.939, 21.844], [0.295, 11.532, 21.768], [2.956, 7.739, 21.803], [3.21, 3.619, 22.477], [5.88, 11.216, 22.423], [0.516, 7.436, 22.508]]}}, {"contact_face": "(0001)", "contact_strains_percent": [2.2, 0.5], "area_angstrom2": 91.3, "formula": "Al24In28P52Si80V41", "electron_barrier_eV": 0.83, "hole_barrier_eV": 1.4, "interface_energy_J_per_m2": 1.97, "rough_electron_barriers_at_the_semiconductors_upper_and_lower_faces_from_the_field_in_its_middle_eV": [0.77, 0.89], "k_mesh": [4, 2, 1], "largest_force_eV_per_angstrom": 0.11, "relaxation_settled": true, "thickest_mixed_layer_angstrom": 0.0, "contact_atoms": 121, "contact_atoms_over_3.6_angstrom_from_the_semiconductors": 90, "structure_from_the_learned_potential": {"lattice_angstrom": [[-8.024, 0.0, 0.0], [-4.012, -11.384, 0.0], [2.24, 1.695, 43.455]], "species": ["Si", "Si", "Si", "V", "V", "Si", "Si", "V", "V", "V", "Si", "Si", "Si", "Si", "Si", "Si", "Si", "Si", "Si", "V", "V", "Si", "Si", "V", "Si", "Si", "Si", "V", "Si", "V", "P", "P", "P", "In", "In", "In", "In", "P", "P", "P", "Al", "Al", "P", "P", "Al", "Al", "In", "In", "In", "In", "P", "P", "P", "P", "Al", "P", "Al", "P", "Al", "P", "Al", "P", "In", "In", "In", "In", "P", "P", "P", "P", "Al", "P", "Al", "P", "Al", "P", "Al", "P", "In", "In", "In", "In", "P", "P", "P", "P", "Al", "P", "Al", "P", "Al", "P", "Al", "P", "In", "In", "In", "In", "P", "P", "P", "P", "Al", "P", "Al", "P", "Al", "P", "Al", "P", "P", "P", "P", "P", "In", "In", "In", "In", "Al", "P", "Al", "P", "Al", "Al", "P", "P", "In", "P", "P", "In", "In", "P", "In", "V", "P", "Si", "Si", "Si", "V", "V", "V", "Si", "Si", "V", "Si", "Si", "Si", "Si", "V", "Si", "Si", "V", "Si", "Si", "Si", "V", "Si", "Si", "V", "Si", "V", "Si", "V", "Si", "Si", "V", "V", "V", "V", "V", "Si", "Si", "Si", "Si", "Si", "Si", "Si", "Si", "Si", "Si", "Si", "Si", "Si", "Si", "Si", "V", "V", "V", "V", "V", "Si", "Si", "Si", "Si", "Si", "Si", "Si", "Si", "Si", "Si", "Si", "Si", "Si", "Si", "Si", "V", "V", "V", "V", "V", "V", "V", "V", "V", "V", "Si", "Si", "Si", "Si", "Si", "Si", "Si", "Si", "Si", "Si"], "cartesian_positions_angstrom": [[-3.196, -7.483, -16.513], [-7.215, -0.625, -16.522], [-8.594, -2.962, -16.512], [-5.882, -2.93, -16.519], [-9.918, -9.768, -16.518], [-4.607, -9.794, -16.513], [-4.596, -5.191, -16.489], [-1.905, -0.64, -16.503], [-9.919, -5.198, -16.478], [-5.902, -7.479, -16.476], [-7.219, -5.201, -16.443], [-4.603, -0.637, -16.456], [-3.179, -2.921, -16.441], [-7.22, -9.735, -16.424], [-8.598, -7.494, -16.423], [-6.577, -1.76, -14.507], [-1.141, -1.785, -14.503], [-10.648, -8.694, -14.464], [-5.157, -8.664, -14.46], [-3.901, -6.381, -14.433], [-7.86, -4.02, -14.41], [-9.488, -6.404, -14.374], [-6.34, -6.212, -14.368], [-11.926, -10.952, -14.38], [-5.198, -4.032, -14.362], [-6.622, -10.9, -14.348], [-9.253, -10.886, -14.334], [-3.911, -1.751, -14.35], [-2.646, -4.13, -14.321], [-7.952, -8.605, -14.271], [-7.934, -6.172, -12.773], [-8.032, -0.785, -12.105], [-3.981, -7.095, -12.046], [-1.857, -2.672, -11.985], [-6.15, -8.685, -11.982], [-6.199, -2.716, -11.976], [-9.858, -8.731, -11.953], [-4.028, -1.35, -11.921], [-1.982, -4.4, -10.13], [-6.004, -4.405, -10.093], [-8.004, -5.644, -10.164], [-3.993, -5.727, -10.144], [-6.074, -10.093, -9.898], [-9.973, -10.13, -9.882], [-8.037, 0.104, -9.946], [-3.999, -0.061, -9.954], [-1.984, -2.894, -8.045], [-6.026, -2.877, -8.035], [-10.018, -8.476, -7.977], [-6.026, -8.468, -7.973], [-8.024, -6.921, -8.105], [-4.005, -6.934, -8.053], [-8.023, -1.312, -8.027], [-3.998, -1.365, -7.982], [-8.024, -5.692, -6.018], [-10.03, -10.09, -6.018], [-4.012, -5.692, -6.018], [-6.018, -10.09, -6.018], [-4.012, 0.0, -6.018], [-6.018, -4.398, -6.018], [-8.024, 0.0, -6.018], [-2.006, -4.398, -6.018], [-10.03, -8.538, -4.012], [-6.018, -8.538, -4.012], [-6.018, -2.846, -4.012], [-2.006, -2.846, -4.012], [-8.024, -6.986, -4.012], [-4.012, -6.986, -4.012], [-4.012, -1.294, -4.012], [-8.024, -1.294, -4.012], [-8.024, -5.692, -2.006], [-10.03, -10.09, -2.006], [-4.012, -5.692, -2.006], [-6.018, -10.09, -2.006], [-4.012, 0.0, -2.006], [-6.018, -4.398, -2.006], [-8.024, 0.0, -2.006], [-2.006, -4.398, -2.006], [-10.03, -8.538, 0.0], [-6.018, -8.538, 0.0], [-6.018, -2.846, 0.0], [-2.006, -2.846, 0.0], [-8.024, -6.986, 0.0], [-4.012, -6.986, 0.0], [-4.012, -1.294, 0.0], [-8.024, -1.294, 0.0], [-8.024, -5.692, 2.006], [-10.03, -10.09, 2.006], [-4.012, -5.692, 2.006], [-6.018, -10.09, 2.006], [-4.012, 0.0, 2.006], [-6.018, -4.398, 2.006], [-8.024, 0.0, 2.006], [-2.006, -4.398, 2.006], [-10.03, -8.538, 4.012], [-6.018, -8.538, 4.012], [-6.018, -2.846, 4.012], [-2.006, -2.846, 4.012], [-8.024, -6.986, 4.012], [-4.012, -6.986, 4.012], [-4.012, -1.294, 4.012], [-8.024, -1.294, 4.012], [-8.024, -5.692, 6.018], [-10.03, -10.09, 6.018], [-4.012, -5.692, 6.018], [-6.018, -10.09, 6.018], [-4.012, 0.0, 6.018], [-6.018, -4.398, 6.018], [-8.024, 0.0, 6.018], [-2.006, -4.398, 6.018], [-8.01, -7.07, 7.934], [-4.023, -1.294, 8.024], [-4.0, -6.982, 8.055], [-8.045, -1.25, 8.09], [-5.989, -8.542, 7.985], [-1.998, -2.814, 8.017], [-6.049, -2.822, 8.017], [-10.037, -8.565, 8.033], [-7.963, -5.802, 9.892], [-1.931, -4.465, 9.939], [-4.013, -5.61, 10.028], [-6.045, -4.386, 9.993], [-3.94, -0.072, 10.063], [-0.129, 0.107, 10.077], [-6.097, -9.972, 10.058], [-10.028, -10.234, 10.099], [-10.243, -8.425, 11.884], [-8.198, -6.939, 11.986], [-3.972, -1.417, 11.981], [-6.03, -8.327, 11.992], [-6.274, -2.843, 12.045], [-4.051, -6.655, 12.109], [-9.056, -4.026, 12.228], [-5.815, -0.021, 12.43], [-8.181, -0.226, 12.446], [-1.079, -1.319, 14.262], [-8.946, -10.225, 14.334], [-6.366, -10.333, 14.372], [-3.692, -1.205, 14.384], [-11.654, -10.3, 14.407], [-7.638, -7.983, 14.41], [-5.023, -3.599, 14.418], [-9.015, -5.817, 14.422], [-3.662, -5.822, 14.454], [-6.391, -1.272, 14.437], [-2.463, -3.517, 14.451], [-6.352, -5.766, 14.488], [-4.95, -8.069, 14.519], [-7.677, -3.538, 14.504], [-10.362, -8.032, 14.547], [-4.335, -0.043, 16.457], [-1.651, -0.093, 16.491], [-7.023, -0.101, 16.482], [-7.002, -9.216, 16.491], [-8.35, -2.316, 16.498], [-5.663, -2.363, 16.525], [-3.023, -2.348, 16.514], [-8.325, -6.898, 16.523], [-9.662, -9.199, 16.543], [-4.322, -4.618, 16.532], [-9.696, -4.634, 16.549], [-4.304, -9.205, 16.548], [-5.664, -6.931, 16.579], [-7.02, -4.666, 16.55], [-3.009, -6.918, 16.568], [-5.667, -9.199, 18.607], [-9.676, -6.919, 18.622], [-5.668, -4.644, 18.617], [-1.659, -2.366, 18.604], [-5.666, -0.089, 18.593], [-7.026, -6.896, 18.623], [-3.01, -4.62, 18.621], [-7.028, -2.346, 18.597], [-3.011, -0.069, 18.576], [-11.016, -9.174, 18.62], [-8.311, -9.223, 18.611], [-4.318, -6.946, 18.64], [-8.338, -4.661, 18.622], [-4.325, -2.388, 18.609], [-0.306, -0.115, 18.594], [-10.383, -8.058, 20.707], [-6.37, -5.783, 20.707], [-2.359, -3.502, 20.702], [-6.372, -1.229, 20.688], [-6.376, -10.346, 20.686], [-7.674, -8.061, 20.706], [-3.662, -5.782, 20.712], [-7.673, -3.504, 20.706], [-3.662, -1.228, 20.694], [-11.687, -10.338, 20.697], [-4.971, -8.065, 20.71], [-8.975, -5.781, 20.711], [-4.963, -3.503, 20.705], [-0.952, -1.227, 20.692], [-8.979, -10.339, 20.695], [-7.007, -9.226, 22.784], [-3.01, -6.945, 22.798], [-7.012, -4.668, 22.798], [-3.008, -2.39, 22.793], [-7.022, -0.117, 22.786], [-8.325, -6.901, 22.797], [-4.323, -4.618, 22.803], [-8.338, -2.342, 22.786], [-4.315, -0.069, 22.788], [-4.324, -9.178, 22.79], [-9.681, -9.201, 22.79], [-5.667, -6.922, 22.803], [-9.681, -4.644, 22.797], [-5.671, -2.368, 22.794], [-1.657, -0.092, 22.79], [-5.666, -9.196, 24.886], [-9.68, -6.926, 24.87], [-5.669, -4.648, 24.902], [-1.654, -2.368, 24.878], [-5.67, -0.096, 24.866], [-7.007, -6.884, 24.888], [-3.002, -4.629, 24.882], [-7.027, -2.353, 24.87], [-2.997, -0.063, 24.877], [-11.038, -9.185, 24.86], [-8.326, -9.22, 24.856], [-4.318, -6.955, 24.898], [-8.328, -4.663, 24.877], [-4.326, -2.406, 24.881], [-0.312, -0.125, 24.884]]}, "structure_relaxed_in_r2scan": {"lattice_angstrom": [[-8.024, 0.0, 0.0], [-4.012, -11.384, 0.0], [2.266, 1.656, 43.519]], "species": ["Si", "Si", "Si", "V", "V", "Si", "Si", "V", "V", "V", "Si", "Si", "Si", "Si", "Si", "Si", "Si", "Si", "Si", "V", "V", "Si", "Si", "V", "Si", "Si", "Si", "V", "Si", "V", "P", "P", "P", "In", "In", "In", "In", "P", "P", "P", "Al", "Al", "P", "P", "Al", "Al", "In", "In", "In", "In", "P", "P", "P", "P", "Al", "P", "Al", "P", "Al", "P", "Al", "P", "In", "In", "In", "In", "P", "P", "P", "P", "Al", "P", "Al", "P", "Al", "P", "Al", "P", "In", "In", "In", "In", "P", "P", "P", "P", "Al", "P", "Al", "P", "Al", "P", "Al", "P", "In", "In", "In", "In", "P", "P", "P", "P", "Al", "P", "Al", "P", "Al", "P", "Al", "P", "P", "P", "P", "P", "In", "In", "In", "In", "Al", "P", "Al", "P", "Al", "Al", "P", "P", "In", "P", "P", "In", "In", "P", "In", "V", "P", "Si", "Si", "Si", "V", "V", "V", "Si", "Si", "V", "Si", "Si", "Si", "Si", "V", "Si", "Si", "V", "Si", "Si", "Si", "V", "Si", "Si", "V", "Si", "V", "Si", "V", "Si", "Si", "V", "V", "V", "V", "V", "Si", "Si", "Si", "Si", "Si", "Si", "Si", "Si", "Si", "Si", "Si", "Si", "Si", "Si", "Si", "V", "V", "V", "V", "V", "Si", "Si", "Si", "Si", "Si", "Si", "Si", "Si", "Si", "Si", "Si", "Si", "Si", "Si", "Si", "V", "V", "V", "V", "V", "V", "V", "V", "V", "V", "Si", "Si", "Si", "Si", "Si", "Si", "Si", "Si", "Si", "Si"], "cartesian_positions_angstrom": [[-3.226, -7.427, -16.527], [-7.244, -0.569, -16.542], [-8.617, -2.913, -16.522], [-5.91, -2.88, -16.527], [-9.934, -9.732, -16.521], [-4.632, -9.742, -16.515], [-4.617, -5.158, -16.504], [-1.921, -0.6, -16.563], [-9.924, -5.152, -16.5], [-5.936, -7.433, -16.485], [-7.245, -5.152, -16.438], [-4.609, -0.622, -16.456], [-3.199, -2.866, -16.476], [-7.245, -9.702, -16.432], [-8.617, -7.454, -16.408], [-6.639, -1.716, -14.514], [-1.172, -1.684, -14.528], [-10.706, -8.65, -14.457], [-5.208, -8.608, -14.434], [-3.95, -6.334, -14.424], [-7.891, -3.97, -14.374], [-9.562, -6.369, -14.348], [-6.367, -6.179, -14.342], [-11.958, -10.919, -14.352], [-5.255, -4.018, -14.399], [-6.606, -10.901, -14.362], [-9.289, -10.824, -14.347], [-3.93, -1.739, -14.232], [-2.714, -4.124, -14.369], [-7.966, -8.594, -14.256], [-7.977, -6.1, -12.768], [-7.989, -0.731, -12.113], [-3.999, -7.166, -12.034], [-1.654, -2.827, -12.069], [-6.248, -8.682, -11.957], [-6.198, -2.737, -12.028], [-9.851, -8.867, -11.993], [-3.922, -1.394, -11.93], [-1.997, -4.412, -10.106], [-5.986, -4.39, -10.111], [-7.998, -5.619, -10.154], [-3.997, -5.761, -10.158], [-6.063, -10.12, -9.9], [-9.956, -10.174, -9.878], [-8.028, 0.086, -9.932], [-3.974, -0.102, -9.926], [-1.978, -2.896, -8.05], [-6.026, -2.888, -8.047], [-10.006, -8.485, -7.999], [-6.02, -8.482, -7.987], [-8.012, -6.926, -8.105], [-4.0, -6.95, -8.049], [-8.02, -1.326, -8.01], [-3.998, -1.388, -7.958], [-8.024, -5.692, -6.018], [-10.03, -10.09, -6.018], [-4.012, -5.692, -6.018], [-6.018, -10.09, -6.018], [-4.012, 0.0, -6.018], [-6.018, -4.398, -6.018], [-8.024, 0.0, -6.018], [-2.006, -4.398, -6.018], [-10.03, -8.538, -4.012], [-6.018, -8.538, -4.012], [-6.018, -2.846, -4.012], [-2.006, -2.846, -4.012], [-8.024, -6.986, -4.012], [-4.012, -6.986, -4.012], [-4.012, -1.294, -4.012], [-8.024, -1.294, -4.012], [-8.024, -5.692, -2.006], [-10.03, -10.09, -2.006], [-4.012, -5.692, -2.006], [-6.018, -10.09, -2.006], [-4.012, 0.0, -2.006], [-6.018, -4.398, -2.006], [-8.024, 0.0, -2.006], [-2.006, -4.398, -2.006], [-10.03, -8.538, 0.0], [-6.018, -8.538, 0.0], [-6.018, -2.846, 0.0], [-2.006, -2.846, 0.0], [-8.024, -6.986, 0.0], [-4.012, -6.986, 0.0], [-4.012, -1.294, 0.0], [-8.024, -1.294, 0.0], [-8.024, -5.692, 2.006], [-10.03, -10.09, 2.006], [-4.012, -5.692, 2.006], [-6.018, -10.09, 2.006], [-4.012, 0.0, 2.006], [-6.018, -4.398, 2.006], [-8.024, 0.0, 2.006], [-2.006, -4.398, 2.006], [-10.03, -8.538, 4.012], [-6.018, -8.538, 4.012], [-6.018, -2.846, 4.012], [-2.006, -2.846, 4.012], [-8.024, -6.986, 4.012], [-4.012, -6.986, 4.012], [-4.012, -1.294, 4.012], [-8.024, -1.294, 4.012], [-8.024, -5.692, 6.018], [-10.03, -10.09, 6.018], [-4.012, -5.692, 6.018], [-6.018, -10.09, 6.018], [-4.012, 0.0, 6.018], [-6.018, -4.398, 6.018], [-8.024, 0.0, 6.018], [-2.006, -4.398, 6.018], [-8.014, -7.059, 7.938], [-4.013, -1.303, 8.007], [-4.008, -6.978, 8.04], [-8.029, -1.258, 8.073], [-5.995, -8.531, 7.979], [-1.987, -2.82, 8.028], [-6.032, -2.836, 8.031], [-10.044, -8.545, 8.021], [-7.961, -5.804, 9.912], [-1.934, -4.482, 9.937], [-4.012, -5.63, 10.031], [-6.042, -4.387, 10.015], [-3.972, -0.079, 10.046], [-0.116, 0.105, 10.05], [-6.102, -10.002, 10.018], [-10.033, -10.186, 10.031], [-10.183, -8.483, 11.927], [-8.178, -6.908, 12.029], [-4.059, -1.388, 11.982], [-6.038, -8.396, 11.969], [-6.34, -2.854, 12.072], [-4.04, -6.723, 12.105], [-9.142, -4.07, 12.249], [-5.861, 0.054, 12.488], [-8.159, -0.334, 12.394], [-1.126, -1.342, 14.273], [-8.922, -10.253, 14.381], [-6.312, -10.399, 14.348], [-3.705, -1.203, 14.396], [-11.633, -10.318, 14.39], [-7.656, -7.991, 14.327], [-5.057, -3.573, 14.432], [-9.037, -5.795, 14.401], [-3.684, -5.803, 14.425], [-6.421, -1.287, 14.447], [-2.448, -3.532, 14.454], [-6.358, -5.761, 14.483], [-4.997, -8.053, 14.502], [-7.697, -3.521, 14.528], [-10.428, -8.019, 14.547], [-4.315, -0.052, 16.486], [-1.646, -0.091, 16.526], [-7.022, -0.107, 16.5], [-6.997, -9.215, 16.468], [-8.332, -2.308, 16.516], [-5.655, -2.357, 16.552], [-3.016, -2.352, 16.534], [-8.31, -6.901, 16.497], [-9.67, -9.192, 16.535], [-4.316, -4.612, 16.54], [-9.681, -4.635, 16.569], [-4.3, -9.204, 16.543], [-5.663, -6.915, 16.596], [-7.035, -4.664, 16.56], [-3.022, -6.891, 16.573], [-5.668, -9.19, 18.608], [-9.674, -6.918, 18.63], [-5.667, -4.644, 18.633], [-1.655, -2.37, 18.624], [-5.663, -0.082, 18.604], [-7.045, -6.886, 18.631], [-3.016, -4.614, 18.64], [-7.031, -2.339, 18.623], [-3.02, -0.058, 18.601], [-11.026, -9.165, 18.628], [-8.304, -9.224, 18.61], [-4.31, -6.951, 18.65], [-8.328, -4.665, 18.641], [-4.309, -2.39, 18.627], [-0.297, -0.112, 18.613], [-10.39, -8.055, 20.729], [-6.376, -5.785, 20.731], [-2.362, -3.501, 20.731], [-6.369, -1.226, 20.716], [-6.376, -10.339, 20.712], [-7.673, -8.058, 20.727], [-3.664, -5.779, 20.736], [-7.67, -3.502, 20.73], [-3.658, -1.224, 20.721], [-11.685, -10.332, 20.723], [-4.967, -8.059, 20.729], [-8.971, -5.779, 20.736], [-4.957, -3.499, 20.731], [-0.945, -1.223, 20.719], [-8.969, -10.33, 20.713], [-7.012, -9.22, 22.822], [-3.018, -6.944, 22.836], [-7.015, -4.666, 22.836], [-3.016, -2.389, 22.833], [-7.023, -0.113, 22.818], [-8.314, -6.893, 22.837], [-4.318, -4.614, 22.842], [-8.327, -2.339, 22.824], [-4.306, -0.062, 22.821], [-4.319, -9.173, 22.825], [-9.677, -9.196, 22.825], [-5.666, -6.916, 22.842], [-9.68, -4.642, 22.838], [-5.668, -2.364, 22.833], [-1.657, -0.086, 22.824], [-5.664, -9.196, 24.925], [-9.68, -6.919, 24.908], [-5.669, -4.645, 24.957], [-1.656, -2.365, 24.916], [-5.668, -0.088, 24.898], [-7.016, -6.877, 24.947], [-3.011, -4.616, 24.93], [-7.027, -2.34, 24.917], [-3.007, -0.047, 24.921], [-11.039, -9.159, 24.896], [-8.309, -9.219, 24.9], [-4.32, -6.958, 24.944], [-8.322, -4.67, 24.92], [-4.317, -2.405, 24.929], [-0.304, -0.136, 24.906]]}}], "notes_on_the_results": {"notes": ["the search could add or remove atoms at the chemical potentials given, as if from a reservoir, and the interface energy includes what that gained; had the two crystals been their only source, with pure elements left over or the alloy's proportions shifted, the same cells would give 1.89 J/m², or less if those elements reacted in turn"]}, "run_times": ["structure search with the learned potential PET-MAD, 2 runs (196 to 225 atoms): 705 to 1,230 s each on 16 vCPUs (AMD EPYC, Intel Xeon).", "r²SCAN relaxation in our DFT code, 2 runs (196 to 225 atoms): 292 to 613 s each on 16 vCPUs (AMD EPYC, Intel Xeon).", "r²SCAN single point in our DFT code (196 atoms): 896 s on 16 vCPUs (AMD EPYC).", "r²SCAN single point in our DFT code (225 atoms): 341 s on 16 vCPUs (Intel Xeon)."]}